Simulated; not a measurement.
{"formula": "CrAu6Al2", "space_group": "Fmmm", "property": "Mössbauer parameters", "of": {"nucleus": "197Au"}, "method": {"name": "r²SCAN", "program": "dft", "known_error": "Those of linear gold(I) were 11 to 38% too small, and those of square-planar gold(III) up to 1.9 mm/s off, most of all where the measured one is near zero. These runs use the DFT code's usual PAW data, as the ground state did."}, "notes": ["The hyperfine field rests on the calculated magnetic order, leaves out its orbital and dipolar parts, which can be as large, and isn't given as a value. It has hardly been tested at this nucleus, and may be several times off.", "Spin–orbit coupling is left out, which can move the gradients at and beside Au. In our tests it moved some heavy elements' by next to nothing, and Bi's in Bi₂Se₃ by over half.", "The gradients are those of the magnetic state, whose order, uneven filling of the orbitals or slight distortion can give a site a gradient or an asymmetry that the structure's symmetry forbids.", "The remaining notes are on the crystal's structure and ground state.", "r²SCAN puts the magnetic metals Cr, Fe and Co too low in energy beside many of their compounds, so one that has been made can seem unstable, most of all where that element is among its competing phases.", "r²SCAN can give a metal moments that are too large, or that the real one lacks, and can choose the wrong order."], "values": {"sites": {"Au1": {"isomer_shift_mm_per_s": null, "quadrupole_splitting_mm_per_s": -1.69, "Vzz_1e21_V_per_m2": -14.5, "asymmetry": 0.8, "Vzz_axis": "along b (towards a neighbouring Au)", "contact_hyperfine_field_T": null}, "Au2": {"isomer_shift_mm_per_s": null, "quadrupole_splitting_mm_per_s": -1.53, "Vzz_1e21_V_per_m2": -14.4, "asymmetry": 0.16, "Vzz_axis": "at 60° to its shortest bond (to Al)", "contact_hyperfine_field_T": null}}}, "structure": {"cell": {"a": 4.661, "b": 9.044, "c": 14.086}, "sites": [["Cr", "4a", 0, 0, 0], ["Au", "8h", 0, 0.3387, 0], ["Au", "16m", 0, 0.1536, 0.1709], ["Al", "8i", 0, 0, 0.342]], "relaxed_in": "r²SCAN", "starting_structure": "a calculated one from the Alexandria database"}, "ground_state": {"method": "r²SCAN", "program": "dft", "energy_above_hull_meV_per_atom": 2, "magnetic_order": "antiferromagnetic"}, "notes_on_the_results": {"notes": ["The parameters are for atoms at rest. Velocities are for the γ ray of 77.3 keV. The splitting has the sign of eQVzz, for the ground level's tabulated quadrupole moment Q of +547 mb (Stone, IAEA, INDC(NDS)-0833, 2021). A site's number counts its element's sites in the structure's order.", "At Au1 the isomer shift comes out as +2.25 mm/s.", "At Au1 the calculation gives a contact hyperfine field of size 91.7 T.", "At Au2 the isomer shift comes out as +1.67 mm/s.", "At Au2 the calculation gives a contact hyperfine field of size 5.9 T.", "By Löwdin's projections in the DFT code, Au1's d orbitals hold 9.68 electrons, and dxy + dx²−y² − (dxz + dyz)/2 − dz² is +0.01, with z along the axis of Vzz; Au2's d orbitals hold 9.67 electrons, and dxy + dx²−y² − (dxz + dyz)/2 − dz² is +0.01, with z along the axis of Vzz. These counts move charge from anions to cations, so they compare only between sites with like neighbours, and to about 0.03 electron. A positive imbalance makes Vzz more positive, but uneven p orbitals, which aren't counted, often outweigh it.", "The isomer shift is against a source in Pt, from the density at the nucleus by a straight line that is fitted to the measured shifts of 12 sites. It misses those by nearly a fifth of their range, so the shift isn't given as a value."]}, "run_times": {"this_property": ["r²SCAN single point with electric field gradients (18 atoms, 720 k-points, spin-polarised): 2.1 min on 16 vCPUs (Intel Xeon).", "r²SCAN single point with electric field gradients on a coarser k-mesh as a check (18 atoms, 324 k-points, spin-polarised): 74 s on 16 vCPUs (Intel Xeon).", "r²SCAN single point (18 atoms, 324 k-points, spin-polarised): 43 s on 16 vCPUs (Intel Xeon).", "Together these used 65 vCPU-minutes."]}}